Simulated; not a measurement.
{"material": "CuTe on GaN(0001)", "family": "contacts to nitride semiconductors", "design": {"semiconductor": "GaN", "face": "(0001)", "contact": "CuTe"}, "name": "CuTe on GaN(0001)", "semiconductor": "GaN", "semiconductor_face": "(0001)", "contact": "CuTe", "contact_structure": "relaxed from COD 1526237", "contact_space_group": "Pmmn", "spin": "none, so any magnetic order is left out", "terminating_element": null, "segregated_element": null, "method": "Periodic cells of alternating semiconductor and contact, each with two interfaces and its own orientation of the contact, which takes the strain. The learned potential PET-MAD chose each cell's endings and arrangement. Our DFT code then relaxed all but the semiconductor's middle in r²SCAN (with that build's own PAW datasets, at 510 eV). That build's own runs of the bulk crystals set its energies and levels against tables of the crystals' lattices, energies of formation and HSE06 band edges. Those tables and the comparison with measurements were made beforehand, with older builds of our DFT code. The potential searched the cell twice, on slabs with 6 and with 12 Å of the contact, and the first structure was kept unless the second was over 0.02 J/m² lower by that potential. A barrier joins r²SCAN's Fermi level to the bulk's HSE06 band edges through the electrostatic potential in that middle, with spin–orbit coupling in the valence edge. It is the named face's, and the interface energy is the mean of that face's and the opposite one's. The interface energy is against the bulk semiconductor and the strained contact, whose strain energy is the learned potential's, at the chemical potentials given, which are in the middle of any range that is left free, and against the pure element for any added atoms. That with no reservoir has each cell at the potentials that favour it least, of those that the two crystals allow. A relaxation has settled once its forces are under 0.12 eV/Å and the next step promises under 0.03 eV, or once they are under 0.35 eV/Å and two steps have gained under 0.03 eV.", "check_against_measurements": {"summary": "This method failed its comparison with measurements on such contacts. Against published electron barriers of 13 contacts on GaN and AlN, it was 1.16 eV off (root mean square), though studies of n-type and p-type layers differ by more than that among themselves. Within one study, the difference between two contacts was 1.00 eV off, which is worse than the 0.42 eV of predicting none. AlGaN₂, BN, most compounds and interface energies are unchecked. That comparison came before the search was made to favour stoichiometric faces, and a rerun of most of its cases was still worse than predicting none. The calculated gaps of GaN and AlN are 3.15 and 5.61 eV, against a measured 3.43 (Liu et al., MRS Proceedings) and 6.02 (Physical Review B 82, 075208, 2010). So these values are this method's, and aren't known to be a real contact's.", "properties": {}}, "notes": ["with one cell, the barrier is that of the arrangement found, and another search could give a different one", "on this polar face the barrier is rough, as the potential's slope in the semiconductor's middle is followed in a straight line to the face", "every interface is clean and at 0 K; the search lets the outer 3 to 4 Å of each crystal mix, which for a reactive metal can take up most or all of the contact, as that may be only 11 Å thick", "the search is short and can miss the lowest arrangement, and the barriers have no image lowering or band bending", "the k-mesh is shifted to leave out the zone's centre, so states at a band's very edge aren't sampled; a negative barrier means that the Fermi level lies in the band, and its size is rough", "VASP supplied the band edges' small steps from the k-mesh to the true extrema, and the spin–orbit shift", "in choosing the cells, any more or less N than a stoichiometric face has was priced at whichever end of the semiconductor's range of chemical potentials favours it least", "the search could add or remove outer atoms, so the element that meets the contact needn't be the one that usually ends this face"], "caution": "Some of these results are doubtful; see the notes after them.", "electron_barrier_eV": 0.47, "hole_barrier_eV": 2.68, "hse06_band_gap_eV": 3.15, "interface_energy_J_per_m2": 1.22, "interface_energy_with_no_reservoir_J_per_m2": 1.26, "values_are": "means over the cells", "cells_without_a_result": 0, "barrier_standard_error_eV": 0.27, "barrier_standard_error_is": "from the 0.27 eV by which such a contact's cells usually scatter", "chemical_potentials_against_the_elements_eV": {"Ga": -0.65, "N": -0.65, "Cu": -0.08, "Te": -0.08}, "cells": [{"contact_face": "(100)", "contact_strains_percent": [5.1, -0.8], "area_angstrom2": 61.6, "formula": "Cu19Ga63N63Te16", "electron_barrier_eV": 0.47, "hole_barrier_eV": 2.68, "interface_energy_J_per_m2": 1.22, "rough_electron_barrier_at_the_opposite_face_eV": 1.9, "k_mesh": [4, 4, 1], "largest_force_eV_per_angstrom": 0.083, "relaxation_settled": true, "thickest_mixed_layer_angstrom": 0.0, "contact_atoms": 35, "contact_atoms_over_3.6_angstrom_from_the_semiconductors": 21, "structure_from_the_learned_potential": {"lattice_angstrom": [[-1.594, 8.284, 0.0], [-6.377, -5.523, 0.0], [0.664, 3.118, 36.37]], "species": ["Cu", "Cu", "Te", "Cu", "Te", "Te", "Te", "Cu", "Cu", "Cu", "Cu", "N", "N", "N", "N", "N", "N", "N", "Ga", "Ga", "Ga", "Ga", "Ga", "Ga", "Ga", "N", "N", "N", "N", "N", "N", "N", "Ga", "Ga", "Ga", "Ga", "Ga", "Ga", "Ga", "N", "N", "N", "N", "N", "N", "N", "Ga", "Ga", "Ga", "Ga", "Ga", "Ga", "Ga", "N", "N", "N", "N", "N", "N", "N", "Ga", "Ga", "Ga", "Ga", "Ga", "Ga", "Ga", "N", "N", "N", "N", "N", "N", "N", "Ga", "Ga", "Ga", "Ga", "Ga", "Ga", "Ga", "N", "N", "N", "N", "N", "N", "N", "Ga", "Ga", "Ga", "Ga", "Ga", "Ga", "Ga", "N", "N", "N", "N", "N", "N", "N", "Ga", "Ga", "Ga", "Ga", "Ga", "Ga", "Ga", "N", "N", "N", "N", "N", "N", "N", "Ga", "Ga", "Ga", "Ga", "Ga", "Ga", "Ga", "N", "N", "N", "N", "N", "N", "N", "Ga", "Ga", "Ga", "Ga", "Ga", "Ga", "Ga", "Cu", "Te", "Cu", "Te", "Te", "Cu", "Te", "Cu", "Te", "Te", "Cu", "Cu", "Cu", "Cu", "Te", "Te", "Cu", "Cu", "Te", "Te", "Cu", "Cu", "Te", "Te"], "cartesian_positions_angstrom": [[-0.836, 3.128, -15.008], [-7.91, 1.854, -14.96], [-1.668, 0.862, -13.977], [-6.364, 4.014, -14.371], [-2.685, 5.384, -12.852], [-5.083, 2.317, -12.82], [-4.974, -2.222, -12.813], [-1.308, 3.143, -12.608], [-6.451, 0.049, -12.572], [-3.653, 0.034, -12.587], [-7.769, 2.378, -12.612], [-1.583, 2.776, -10.686], [-4.818, 2.731, -10.705], [-4.789, -2.716, -10.697], [-3.207, -0.004, -10.666], [-7.952, 2.75, -10.683], [-6.372, 0.001, -10.558], [-3.134, 5.506, -10.725], [-1.595, -0.889, -10.114], [-4.777, 4.605, -10.148], [-1.548, 4.57, -9.991], [-3.147, 1.834, -10.102], [-6.398, -3.706, -10.099], [-4.776, -0.868, -9.976], [-6.422, 1.82, -9.982], [-4.778, 4.602, -8.169], [-3.187, 1.848, -8.117], [-6.371, -3.682, -8.115], [-1.594, -0.924, -8.124], [-1.6, 4.604, -8.048], [-4.778, -0.928, -8.04], [-6.37, 1.848, -8.043], [-3.199, 5.532, -7.472], [-3.176, 0.007, -7.469], [-1.59, 2.754, -7.466], [-0.009, 0.005, -7.466], [-4.778, -2.777, -7.472], [-4.768, 2.77, -7.471], [-6.376, 0.001, -7.434], [-4.779, -2.77, -5.513], [-6.376, 0.001, -5.484], [-3.184, 0.004, -5.508], [-4.776, 2.768, -5.512], [-0.004, -0.0, -5.507], [-1.592, 2.757, -5.507], [-3.194, 5.524, -5.513], [-6.375, -3.683, -4.872], [-1.597, 4.601, -4.874], [-4.777, -0.924, -4.875], [-6.374, 1.846, -4.874], [-1.594, -0.92, -4.871], [-3.186, 1.842, -4.872], [-4.78, 4.603, -4.868], [-6.377, -3.682, -2.917], [-1.594, 4.602, -2.917], [-4.783, -0.92, -2.917], [-6.377, 1.841, -2.917], [-1.594, -0.92, -2.917], [-3.188, 1.841, -2.917], [-4.783, 4.602, -2.917], [-4.783, -2.761, -2.277], [-6.377, -0.0, -2.277], [-3.188, -0.0, -2.277], [-4.783, 2.761, -2.277], [0.0, 0.0, -2.277], [-1.594, 2.761, -2.277], [-3.188, 5.522, -2.277], [-4.783, -2.761, -0.32], [-6.377, -0.0, -0.32], [-3.188, -0.0, -0.32], [-4.783, 2.761, -0.32], [0.0, 0.0, -0.32], [-1.594, 2.761, -0.32], [-3.188, 5.522, -0.32], [-6.377, -3.682, 0.32], [-1.594, 4.602, 0.32], [-4.783, -0.92, 0.32], [-6.377, 1.841, 0.32], [-1.594, -0.92, 0.32], [-3.188, 1.841, 0.32], [-4.783, 4.602, 0.32], [-6.377, -3.682, 2.277], [-1.594, 4.602, 2.277], [-4.783, -0.92, 2.277], [-6.377, 1.841, 2.277], [-1.594, -0.92, 2.277], [-3.188, 1.841, 2.277], [-4.783, 4.602, 2.277], [-4.783, -2.761, 2.917], [-6.377, -0.0, 2.917], [-3.188, -0.0, 2.917], [-4.783, 2.761, 2.917], [0.0, 0.0, 2.917], [-1.594, 2.761, 2.917], [-3.188, 5.522, 2.917], [-4.782, -2.763, 4.882], [-6.38, 0.001, 4.88], [-3.189, -0.002, 4.88], [-4.79, 2.762, 4.88], [0.002, 0.003, 4.88], [-1.593, 2.762, 4.879], [-3.192, 5.517, 4.879], [-6.376, -3.679, 5.505], [-1.596, 4.603, 5.5], [-4.787, -0.922, 5.496], [-6.38, 1.84, 5.508], [-1.588, -0.925, 5.49], [-3.193, 1.846, 5.49], [-4.784, 4.601, 5.51], [-3.201, 1.848, 7.453], [-4.786, -0.92, 7.465], [-1.58, -0.931, 7.454], [-6.391, 1.836, 7.486], [-6.378, -3.669, 7.482], [-1.596, 4.601, 7.47], [-4.782, 4.596, 7.49], [-3.174, -0.0, 8.022], [-3.184, 5.52, 8.09], [-1.613, 2.764, 8.073], [-6.381, -0.01, 8.089], [-6.386, -5.507, 8.084], [-4.796, 2.75, 8.094], [-4.776, -2.753, 8.096], [-3.143, -0.002, 9.96], [-1.645, 2.764, 10.048], [-6.386, -0.032, 10.081], [-3.176, 5.515, 10.085], [-4.826, 2.723, 10.087], [-6.4, -5.476, 10.073], [-4.761, -2.733, 10.086], [-1.592, -0.92, 10.671], [-1.602, 4.58, 10.731], [-3.221, 1.8, 10.665], [-4.731, -0.874, 10.652], [-6.391, -3.625, 10.686], [-4.785, 4.581, 10.718], [-6.436, 1.818, 10.691], [-3.581, 6.728, 13.142], [-3.991, 0.098, 13.123], [-2.842, 2.395, 13.123], [-7.358, 1.512, 13.228], [-6.553, -2.809, 13.207], [-1.935, 4.655, 13.344], [-4.605, 4.346, 13.309], [-1.24, 0.567, 14.052], [-1.743, -0.538, 16.309], [-2.393, 3.732, 16.199], [-1.377, 6.072, 15.95], [-0.657, 1.825, 16.203], [-7.333, 2.696, 17.368], [-6.312, -1.368, 17.104], [-5.359, 1.042, 16.695], [-4.56, -3.278, 16.736], [0.523, 2.027, 18.925], [-0.274, 6.242, 18.871], [-1.492, 3.846, 19.302], [-0.249, -0.23, 20.035], [-5.756, 3.032, 20.98], [-5.311, -1.194, 19.722], [-4.143, 1.057, 20.29], [-3.337, -2.904, 20.177]]}, "structure_relaxed_in_r2scan": {"lattice_angstrom": [[-1.594, 8.284, 0.0], [-6.377, -5.523, 0.0], [0.715, 3.083, 36.51]], "species": ["Cu", "Cu", "Te", "Cu", "Te", "Te", "Te", "Cu", "Cu", "Cu", "Cu", "N", "N", "N", "N", "N", "N", "N", "Ga", "Ga", "Ga", "Ga", "Ga", "Ga", "Ga", "N", "N", "N", "N", "N", "N", "N", "Ga", "Ga", "Ga", "Ga", "Ga", "Ga", "Ga", "N", "N", "N", "N", "N", "N", "N", "Ga", "Ga", "Ga", "Ga", "Ga", "Ga", "Ga", "N", "N", "N", "N", "N", "N", "N", "Ga", "Ga", "Ga", "Ga", "Ga", "Ga", "Ga", "N", "N", "N", "N", "N", "N", "N", "Ga", "Ga", "Ga", "Ga", "Ga", "Ga", "Ga", "N", "N", "N", "N", "N", "N", "N", "Ga", "Ga", "Ga", "Ga", "Ga", "Ga", "Ga", "N", "N", "N", "N", "N", "N", "N", "Ga", "Ga", "Ga", "Ga", "Ga", "Ga", "Ga", "N", "N", "N", "N", "N", "N", "N", "Ga", "Ga", "Ga", "Ga", "Ga", "Ga", "Ga", "N", "N", "N", "N", "N", "N", "N", "Ga", "Ga", "Ga", "Ga", "Ga", "Ga", "Ga", "Cu", "Te", "Cu", "Te", "Te", "Cu", "Te", "Cu", "Te", "Te", "Cu", "Cu", "Cu", "Cu", "Te", "Te", "Cu", "Cu", "Te", "Te", "Cu", "Cu", "Te", "Te"], "cartesian_positions_angstrom": [[-0.951, 3.254, -15.018], [-7.945, 1.927, -15.021], [-1.676, 0.904, -13.985], [-6.215, 4.039, -14.33], [-2.691, 5.39, -12.843], [-5.057, 2.292, -12.807], [-4.956, -2.234, -12.782], [-1.306, 3.159, -12.594], [-6.47, 0.078, -12.578], [-3.605, 0.0, -12.568], [-7.773, 2.405, -12.626], [-1.58, 2.77, -10.678], [-4.821, 2.726, -10.716], [-4.787, -2.724, -10.688], [-3.208, -0.004, -10.646], [-7.958, 2.742, -10.692], [-6.371, -0.006, -10.562], [-3.138, 5.498, -10.723], [-1.596, -0.895, -10.113], [-4.775, 4.6, -10.143], [-1.546, 4.568, -9.99], [-3.145, 1.83, -10.098], [-6.401, -3.715, -10.101], [-4.78, -0.869, -9.968], [-6.43, 1.811, -9.987], [-4.78, 4.597, -8.168], [-3.189, 1.846, -8.115], [-6.372, -3.688, -8.115], [-1.593, -0.929, -8.122], [-1.6, 4.6, -8.047], [-4.78, -0.93, -8.034], [-6.372, 1.845, -8.046], [-3.199, 5.526, -7.473], [-3.176, 0.003, -7.469], [-1.591, 2.75, -7.465], [-0.009, 0.0, -7.465], [-4.78, -2.782, -7.471], [-4.77, 2.767, -7.47], [-6.378, -0.002, -7.433], [-4.779, -2.772, -5.51], [-6.377, -0.001, -5.484], [-3.184, 0.002, -5.507], [-4.777, 2.766, -5.51], [-0.004, -0.002, -5.505], [-1.591, 2.756, -5.505], [-3.196, 5.522, -5.511], [-6.376, -3.685, -4.874], [-1.599, 4.6, -4.876], [-4.778, -0.925, -4.879], [-6.375, 1.845, -4.876], [-1.596, -0.921, -4.874], [-3.186, 1.84, -4.874], [-4.782, 4.6, -4.87], [-6.377, -3.682, -2.917], [-1.594, 4.602, -2.917], [-4.783, -0.92, -2.917], [-6.377, 1.841, -2.917], [-1.594, -0.92, -2.917], [-3.188, 1.841, -2.917], [-4.783, 4.602, -2.917], [-4.783, -2.761, -2.277], [-6.377, 0.0, -2.277], [-3.188, 0.0, -2.277], [-4.783, 2.761, -2.277], [0.0, 0.0, -2.277], [-1.594, 2.761, -2.277], [-3.188, 5.522, -2.277], [-4.783, -2.761, -0.32], [-6.377, 0.0, -0.32], [-3.188, 0.0, -0.32], [-4.783, 2.761, -0.32], [0.0, 0.0, -0.32], [-1.594, 2.761, -0.32], [-3.188, 5.522, -0.32], [-6.377, -3.682, 0.32], [-1.594, 4.602, 0.32], [-4.783, -0.92, 0.32], [-6.377, 1.841, 0.32], [-1.594, -0.92, 0.32], [-3.188, 1.841, 0.32], [-4.783, 4.602, 0.32], [-6.377, -3.682, 2.277], [-1.594, 4.602, 2.277], [-4.783, -0.92, 2.277], [-6.377, 1.841, 2.277], [-1.594, -0.92, 2.277], [-3.188, 1.841, 2.277], [-4.783, 4.602, 2.277], [-4.783, -2.761, 2.917], [-6.377, 0.0, 2.917], [-3.188, 0.0, 2.917], [-4.783, 2.761, 2.917], [0.0, 0.0, 2.917], [-1.594, 2.761, 2.917], [-3.188, 5.522, 2.917], [-4.786, -2.759, 4.88], [-6.384, 0.005, 4.876], [-3.193, 0.002, 4.877], [-4.795, 2.766, 4.878], [-0.004, 0.006, 4.877], [-1.598, 2.766, 4.876], [-3.196, 5.52, 4.876], [-6.382, -3.675, 5.505], [-1.6, 4.607, 5.5], [-4.792, -0.918, 5.496], [-6.387, 1.843, 5.508], [-1.595, -0.922, 5.49], [-3.198, 1.85, 5.488], [-4.789, 4.604, 5.51], [-3.21, 1.858, 7.442], [-4.796, -0.912, 7.455], [-1.593, -0.923, 7.445], [-6.402, 1.842, 7.475], [-6.388, -3.661, 7.47], [-1.606, 4.611, 7.46], [-4.792, 4.601, 7.481], [-3.186, 0.011, 8.029], [-3.193, 5.527, 8.094], [-1.622, 2.774, 8.079], [-6.392, -0.003, 8.098], [-6.399, -5.5, 8.089], [-4.808, 2.752, 8.097], [-4.786, -2.744, 8.099], [-3.167, 0.023, 9.956], [-1.656, 2.784, 10.038], [-6.398, -0.014, 10.073], [-3.196, 5.527, 10.07], [-4.846, 2.731, 10.073], [-6.423, -5.465, 10.059], [-4.775, -2.721, 10.07], [-1.62, -0.905, 10.671], [-1.614, 4.6, 10.756], [-3.234, 1.827, 10.672], [-4.75, -0.862, 10.668], [-6.407, -3.612, 10.689], [-4.803, 4.589, 10.71], [-6.464, 1.834, 10.714], [-3.498, 6.675, 13.128], [-3.921, -0.068, 13.122], [-2.864, 2.284, 13.133], [-7.304, 1.496, 13.228], [-6.578, -2.881, 13.197], [-1.911, 4.595, 13.321], [-4.555, 4.288, 13.275], [-1.162, 0.502, 14.125], [-1.754, -0.58, 16.361], [-2.4, 3.673, 16.135], [-1.446, 5.995, 16.233], [-0.709, 1.753, 16.375], [-7.312, 2.68, 17.49], [-6.313, -1.421, 17.08], [-5.404, 0.999, 16.727], [-4.608, -3.342, 16.67], [0.634, 2.071, 18.977], [-0.172, 6.233, 19.009], [-1.35, 3.832, 19.429], [-0.174, -0.182, 20.162], [-5.696, 3.087, 21.168], [-5.239, -1.189, 19.944], [-4.138, 1.05, 20.471], [-3.272, -2.875, 20.29]]}}], "notes_on_the_results": {"notes": ["in cell 1 the thin contact has sheared, changed its structure or lost its order, as most atoms in its middle have left its crystal's sites, and the interface energy includes what that gained", "the learned potential has this contact's own cell up to 4% from r²SCAN's, so its choice of cells, and the strain energy that the interface energy rests on, are less sure"]}, "run_times": ["structure search with the learned potential PET-MAD (163 atoms): 765 s on 16 vCPUs (AMD EPYC).", "structure search with the learned potential PET-MAD (161 atoms): 891 s on 16 vCPUs (AMD EPYC).", "r²SCAN relaxation of a contact's cell in our DFT code (161 atoms): 125 s on 16 vCPUs (AMD EPYC).", "r²SCAN single point of a contact's cell in our DFT code (161 atoms): 97 s on 32 vCPUs (AMD EPYC).", "r²SCAN single point of the bulk semiconductor in our DFT code (4 atoms): 3 s on 16 vCPUs (AMD EPYC).", "r²SCAN single points of the bulk references in our DFT code, 3 runs (1 to 4 atoms): 4 to 9 s each on 8 vCPUs (AMD EPYC, Intel Xeon).", "r²SCAN single points of the bulk references in our DFT code, 3 runs (2 to 4 atoms): 5 to 7 s each on 16 vCPUs (AMD EPYC)."]}